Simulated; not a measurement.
{"formula": "Mg3CdS4", "space_group": "P-43m", "property": "band gap under pressure", "method": {"name": "r²SCAN, from cells of slightly less and more volume with the shape and atoms relaxed, at 0 K", "program": "dft", "known_error": "In our tests of r²SCAN on nine mostly stiff crystals without moments, the gap's dE/d ln V was on average 1.0 eV from the measured one and its dE/dP 7 meV per GPa, though a soft crystal's error per GPa can be many times that."}, "notes": ["The remaining notes are on the crystal's structure and ground state.", "The gap in r²SCAN is typically 20 to 30% too narrow, by our tests."], "structure": {"cell": {"a": 5.714}, "sites": [["Mg", "3c", 0, 0.5, 0.5], ["Cd", "1a", 0, 0, 0], ["S", "4e", 0.2567, 0.2567, 0.2567]], "relaxed_in": "r²SCAN", "starting_structure": "a calculated one, made by putting other elements into a structure from the Materials Project or the Crystallography Open Database and relaxing it with the learned potential PET-OMat"}, "values": {"gap_slope_with_pressure_meV_per_GPa": 69.4, "gap_slope_with_log_volume_eV": -4.16, "least_direct_gap_slope_with_log_volume_eV": -4.16, "hydrostatic_bulk_modulus_GPa": 59.9}, "ground_state": {"method": "r²SCAN", "program": "dft", "energy_above_hull_meV_per_atom": 24, "band_gap_eV": 3.29, "magnetic_order": "none"}, "notes_on_the_results": {"notes": ["With 2% less and more volume (steps of 0.02 in ln V), and the shape and atoms relaxed, the pressure changes by +1.25 and −1.15 GPa, which is a bulk modulus of 59.9 GPa.", "The r²SCAN gap changes by +84 meV when squeezed and by −83 meV when stretched, so dE/d ln V is −4.16 eV and dE/dP is 69.4 meV per GPa.", "The gap stays direct, so the least direct gap has nearly the same slope."]}, "run_times": {"this_property": ["r²SCAN relaxation in a fixed cell, 3 runs (8 atoms, 256 k-points): from 10 s (1 step) to 16 s (2 steps) on 4 vCPUs, summing to 39 s.", "r²SCAN single point with band energies, 3 runs (8 atoms, 54 k-points, bands at 26 k-points): 10 to 13 s each on 4 vCPUs, summing to 33 s.", "Together these used 4.8 vCPU-minutes."]}}